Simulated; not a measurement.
{"series": "Exchange of hydroxide, oxide or water for H₂O₂, to give Nb(V) with 2 × peroxide, at a net charge of q", "what_changes": "the net charge q, by protons", "about": "These values are gathered from the members' own records, and the series may have further members that aren't given here. A pair of members is compared in the methods that have both. The methods disagree on it if two put it in opposite orders, each by more than any stated margin, and it's otherwise too close to tell if one is within that margin. Signs are counted likewise. A percentage is null where the mean size is within the margin. Agreement between methods doesn't show that they're right.", "quantities": [{"quantity": "log₁₀ K of exchange, with 12 outer waters", "methods_and_checks": ["Single points in def2-TZVPD and SMD water, with any CCSD(T) in a local approximation (DLPNO) and near its basis limit, on B3LYP-D4's structures and vibrations of the lowest forms that a learned potential proposed, at 25 °C. Any CCSD(T) has ωB97M-V's outer waters. All methods share their arrangements, which scatter by about 6 kJ/mol a solute, so small differences between members may be chance. We found too few measured constants of this sort to check it. As a rough guide, this is the check of our binding constants. Against 553 binding constants that were measured, or follow from measured constants, ωB97M-V's values with 12 outer waters were 2.5 powers of ten off on average (50% of their mean size), with a mean error of +1.8.", "The local approximation can err more for a metal's oxo ions than for other species. On seven such reactions it was within 0.04 eV of canonical CCSD(T) for four, and off by 1.0, 2.2 and 2.3 powers of ten for the rest, the last being for HMnO₄'s pKa with no outer waters, which it puts at −2.0 against the canonical −4.3 (about 50% off)."], "members": [{"member": "q = 0", "note": "[NbO(O₂)(OH)(H₂O)₃] + H₂O₂ ⇌ [Nb(O₂)₂(OH)(H₂O)₃] + H₂O.", "ωB97M-V": 5.2, "PBE0-D3(BJ)": 4.8, "r²SCAN-D4": 6.3, "CCSD(T)": 4.8}, {"member": "q = −1", "note": "[NbO(O₂)(OH)₂(H₂O)₂]⁻ + H₂O₂ ⇌ [NbO(O₂)₂(H₂O)₂]⁻ + 2 H₂O.", "ωB97M-V": 5.4, "PBE0-D3(BJ)": 7.2, "r²SCAN-D4": 6.3, "CCSD(T)": 7.0}], "agreement": {"margin": 0.5, "all methods": {"on_each_member's_sign": {"agree": 2, "disagree": 0}, "on_each_pair's_order": {"agree": 0, "disagree": 0, "too_close_to_tell": 1}}, "PBE0-D3(BJ) against ωB97M-V": {"on_each_member's_sign": {"agree": 2, "disagree": 0}, "on_each_pair's_order": {"agree": 0, "disagree": 0, "too_close_to_tell": 1}, "mean_difference": 0.7, "mean_absolute_difference_as_percent_of_the_mean_size": 20.8, "mean_absolute_difference_in_changes_between_members_as_percent_of_their_mean_size": null}, "r²SCAN-D4 against ωB97M-V": {"on_each_member's_sign": {"agree": 2, "disagree": 0}, "on_each_pair's_order": {"agree": 0, "disagree": 0, "too_close_to_tell": 1}, "mean_difference": 1.0, "mean_absolute_difference_as_percent_of_the_mean_size": 18.9, "mean_absolute_difference_in_changes_between_members_as_percent_of_their_mean_size": null}, "CCSD(T) against ωB97M-V": {"on_each_member's_sign": {"agree": 2, "disagree": 0}, "on_each_pair's_order": {"agree": 0, "disagree": 0, "too_close_to_tell": 1}, "mean_difference": 0.6, "mean_absolute_difference_as_percent_of_the_mean_size": 18.9, "mean_absolute_difference_in_changes_between_members_as_percent_of_their_mean_size": null}}}, {"quantity": "log₁₀ K of exchange, with no outer waters", "methods_and_checks": ["Single points in def2-TZVPD and SMD water, with any CCSD(T) in a local approximation (DLPNO) and near its basis limit, on B3LYP-D4's structures and vibrations of the lowest forms that a learned potential proposed, at 25 °C. Each species' form was chosen by ωB97M-V, allowing for outer waters, and so needn't be its lowest without them, or in another method. We found too few measured constants of this sort to check it. As a rough guide, this is the check of our binding constants. Against 553 binding constants that were measured, or follow from measured constants, ωB97M-V's values with no outer waters were 9.3 powers of ten off on average (185% of their mean size), with a mean error of +9.3.", "The local approximation can err more for a metal's oxo ions than for other species. On seven such reactions it was within 0.04 eV of canonical CCSD(T) for four, and off by 1.0, 2.2 and 2.3 powers of ten for the rest, the last being for HMnO₄'s pKa with no outer waters, which it puts at −2.0 against the canonical −4.3 (about 50% off)."], "members": [{"member": "q = 0", "note": "[NbO(O₂)(OH)(H₂O)₃] + H₂O₂ ⇌ [Nb(O₂)₂(OH)(H₂O)₃] + H₂O.", "ωB97M-V": 3.1, "PBE0-D3(BJ)": 2.9, "r²SCAN-D4": 5.1, "LC-ωPBE-D3(BJ)": 2.4, "CCSD(T)": 2.7}, {"member": "q = −1", "note": "[NbO(O₂)(OH)₂(H₂O)₂]⁻ + H₂O₂ ⇌ [NbO(O₂)₂(H₂O)₂]⁻ + 2 H₂O.", "ωB97M-V": 4.8, "PBE0-D3(BJ)": 5.6, "r²SCAN-D4": 5.8, "LC-ωPBE-D3(BJ)": 5.0, "CCSD(T)": 6.3}], "agreement": {"margin": 0.5, "all methods": {"on_each_member's_sign": {"agree": 2, "disagree": 0}, "on_each_pair's_order": {"agree": 1, "disagree": 0}}, "PBE0-D3(BJ) against ωB97M-V": {"on_each_member's_sign": {"agree": 2, "disagree": 0}, "on_each_pair's_order": {"agree": 1, "disagree": 0}, "mean_difference": 0.3, "mean_absolute_difference_as_percent_of_the_mean_size": 12.7, "mean_absolute_difference_in_changes_between_members_as_percent_of_their_mean_size": 58.8}, "r²SCAN-D4 against ωB97M-V": {"on_each_member's_sign": {"agree": 2, "disagree": 0}, "on_each_pair's_order": {"agree": 1, "disagree": 0}, "mean_difference": 1.5, "mean_absolute_difference_as_percent_of_the_mean_size": 38.0, "mean_absolute_difference_in_changes_between_members_as_percent_of_their_mean_size": 58.8}, "LC-ωPBE-D3(BJ) against ωB97M-V": {"on_each_member's_sign": {"agree": 2, "disagree": 0}, "on_each_pair's_order": {"agree": 1, "disagree": 0}, "mean_difference": -0.25, "mean_absolute_difference_as_percent_of_the_mean_size": 11.4, "mean_absolute_difference_in_changes_between_members_as_percent_of_their_mean_size": 52.9}, "CCSD(T) against ωB97M-V": {"on_each_member's_sign": {"agree": 2, "disagree": 0}, "on_each_pair's_order": {"agree": 1, "disagree": 0}, "mean_difference": 0.55, "mean_absolute_difference_as_percent_of_the_mean_size": 24.1, "mean_absolute_difference_in_changes_between_members_as_percent_of_their_mean_size": 111.8}}}, {"quantity": "the product's shortest bond from the centre to that ligand, in Å", "methods_and_checks": ["B3LYP-D4 in C-PCM water, with no outer waters. Each species' form was chosen by ωB97M-V, allowing for outer waters, and so needn't be its lowest without them, or in another method."], "members": [{"member": "q = 0", "note": "In [Nb(O₂)₂(OH)(H₂O)₃].", "B3LYP-D4": 1.968}, {"member": "q = −1", "note": "In [NbO(O₂)₂(H₂O)₂]⁻.", "B3LYP-D4": 1.996}]}]}